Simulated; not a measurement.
{"property": "core-level binding energies and their shifts (XPS)", "surface": "bare monoclinic ZrO₂(-111)", "species": "WCl6 (tungsten hexachloride), after a reaction on the surface. It is split into Cl5W (bonded to the surface's O and Zr) and Cl (bonded to the surface's Zr). Within the adsorbate 1 W–Cl bond opened.", "structure_from": "r²SCAN+rVV10 in our DFT code relaxed it, after a search with a learned potential. That search was for the whole adsorbate and met this product on the way, so other products may lie lower, and the barrier to it wasn't calculated. In that functional it lies at -3.48 eV from the clean slab and the free adsorbate.", "series": ["Core levels of the products of the adsorption of compounds of W on bare monoclinic ZrO₂(-111), changing the ligands", "Core levels of the products of the adsorption of WCl6 on bare oxides, changing the oxide"], "slab": "The slab was cut from the bulk crystal, with 3 trilayers, of which the lowest is held. Its back is bare and relaxed. Here its cell has 72 O, 36 Zr, W and 6 Cl in all, on 1.33 nm², which makes 0.75 of the added species per nm².", "definition": "A binding energy is the energy that takes one electron out of that atom's core shell, with the other electrons relaxed and the nuclei held, as in the main line of an X-ray photoelectron spectrum (XPS). It counts from the clean face's vacuum level, with the substrate's own lines held where they are on the clean face, as spectra are aligned in practice. A measured spectrum counts from the sample's Fermi level, and so lies several eV lower, so it's the distances between the lines here, the substrate's included, that compare with one. A shift is this line less the other, so that a positive one is a higher binding energy. Its initial-state part is the change in the depth of the shell's Kohn–Sham level without a hole, and its final-state part is the rest, which is negative where the hole is better screened. Satellites, multiplets and vibrations are left out.", "method": "Plane-wave PAW DFT in VASP 6.6.1, in r²SCAN, HSE06 and PBEsol, all on that one structure, with a cutoff of 450 eV, real-space projectors, Gaussian smearing of 0.05 eV, the Γ point, and the Coulomb kernel cut off across the vacuum. The PAW files are O, Zr_sv, W_sv_GW and Cl_GW. Each energy is the difference of two self-consistent total energies, with and without the hole (ΔSCF). The hole is spherical and has no spin, and the rest of the core is frozen. The runs have no spin. The electron leaves the slab. Our own classical correction turns the thin slab, with a hole in every cell, into a thick solid with one hole. It treats the hole as a charge in a layered dielectric (after Komsa and Pasquarello, Phys. Rev. Lett. 110, 095505, 2013), whose permittivity is the slab's own answer to a field in r²SCAN. With a hole the bands' fillings are held, with few or no empty bands, so VASP's warnings of too few bands and of their order are expected. The energy is minimised until a step gains under 3 meV, or for at most 16 steps (twice, if those still gain over 30), in PBEsol from the ground state's orbitals, and then in each other functional from the last one's. That aims at the state which grows out of the ground state, though where the hole pulls an empty level down, electrons can drift into it. Charges are Bader's, from critic2, and count the hole's own. They're only a rough guide to a shift, since a hole makes its atom's basin swell, and the border between two atoms of one element moves easily. So a species' gain of Bader electrons overstates what the hole draws from the slab, most of all where its atom is bonded to the surface. A bond here is a distance within about 0.4 Å of the sum of two covalent radii.", "scale": "The calculation gives only differences, so each functional is made to match one measured line of each element, which no shift depends on: W 4f7/2 at 31.4 eV from the Fermi level in tungsten (as given by the X-Ray Data Booklet), with HSE06 made to match r²SCAN on a smaller cell of it; Cl 2p3/2 at 207.39 eV in HCl gas (as given by Beach, 1985); Zr 3d5/2 at 178.8 eV from the Fermi level in zirconium (as given by the X-Ray Data Booklet), with HSE06 made to match r²SCAN on ZrCl4 gas instead; O 1s at 539.9 eV in H2O gas (as given by Ozaki et al., 2016). ", "known_errors": "Our lab check was on OH, water and small molecules on oxides, half of them on TiO₂. r²SCAN missed 14 measured shifts between two lines of one element in one sample by 0.30 eV on average, or 11% of their mean size (HSE06 by 0.31 eV and PBEsol by 0.29 eV), and by 1.1 at most, and had the right sign in 14 of the 14 of 0.2 eV or more. It missed 4 distances between lines of unlike elements by 0.34 eV on average, or 0.16% (HSE06 by 0.26 eV and PBEsol by 0.53 eV), and by 0.5 at most. That met our own marks. It had no case like this one, with such a species on this sort of substrate, so these values' errors may be larger. A transition metal's own line in a compound is less sure: r²SCAN missed 6 measured shifts of Ti, Cr, Fe and Co between gases by 0.45 eV on average, or 18% (HSE06 by 0.30 eV). The scale of W and Zr is set in a metallic crystal, and carries over to other materials less well. On such scales r²SCAN's binding energies of gases were off from measurements by -0.1 to +0.1 eV for Sn, -1.2 to -0.3 eV for Ti, -1.1 to -0.3 eV for Cr, +0.3 to +0.4 eV for Fe and +0.2 to +0.9 eV for Co (at most 0.3%), and no other element was tested. A distance between such a line and another element's has that error too, and shifts between like compounds should be surer. On the molecules by which we chose the PAW files, r²SCAN's shifts differed on average from those of all-electron PySCF, whose whole core relaxes, by 0.07 eV for W (1%; 4 molecules; 0.03 eV in the final-state part alone), 0.09 eV for Cl (3%; 7 molecules; 0.03 eV in the final-state part alone), 0.05 eV for Zr (2%; 4 molecules; 0.05 eV in the final-state part alone) and 0.03 eV for O (2%; 8 molecules; 0.05 eV in the final-state part alone). In tests on a few insulators and semiconductors, a line moved by 0.03 eV on average and 0.16 at most with the holes twice as far apart, at the same coverage (21 holes, in PBEsol); by 0.03 eV on average and 0.10 at most with a thicker slab (9 holes, in PBEsol); by 0.01 eV on average and 0.08 at most with a finer k-mesh (15 holes, in PBEsol); by 0.03 eV on average and 0.13 at most with a cutoff of 600 eV and exact projectors (9 holes, in r²SCAN). Between our thin slabs of one compound, the distance of the substrate's own lines from each other varies by up to about 0.4 eV (0.7 in SrTiO₃). No shift of a surface species from a free molecule was checked against measurements, and such a one also has the error of the face's vacuum level. The lines are for this coverage, and include the field of the species in the other cells. In three PBEsol tests outside metals, a quarter of the coverage moved a line by 0.14 to 0.37 eV, or 14 to 27% of the species' change to the vacuum level. A line also depends on its structure: bonds 0.02 Å shorter moved one molecule's Hf 4f by 0.22 eV.", "substrate": {"about": "Its own lines are of a hole on one atom near the clean slab's middle, which is only 4 Å under its outermost atoms, moved by their initial-state shifts to the mean of that element's atoms there.", "binding_energy_eV": {"Zr 3d5/2": {"r²SCAN": 186.73, "HSE06": 186.76, "PBEsol": 186.43}, "O 1s": {"r²SCAN": 535.15, "HSE06": 535.18, "PBEsol": 535.34}}, "standard_deviation_of_those_atoms'_levels_in_r²SCAN_eV": {"Zr": 0.09, "O": 0.29}, "electronic_permittivity_in_the_slab's_middle_in_r²SCAN": 4.9, "change_of_the_vacuum_level_from_the_clean_face's_in_r²SCAN_eV": 0.38}, "lines": [{"line": "W 4f7/2", "atom": "W1", "which_is": "W in Cl5W, bonded to 5 Cl, and to O of the surface", "atoms_like_it_with_itself": 1, "bond_lengths_ang": {"Cl": [2.27, 2.28, 2.31, 2.38, 2.43], "surface O": [1.78]}, "height_over_the_clean_face's_outermost_heavy_atom_ang": 2.0, "doubt": "Its energy was slow to settle, probably as electrons drifted into a level that the hole pulls down. So every functional's value may include some or all of that transfer, and a measured line may be split, or lie higher. The functionals differ by over 1 eV, which is far more than usual.", "binding_energy_eV": {"r²SCAN": 41.23, "HSE06": 41.83, "PBEsol": 40.73}, "shifts": [{"from": "free WCl6's W bonded to 6 Cl", "eV": {"r²SCAN": -1.94, "HSE06": -1.71, "PBEsol": -1.89}, "initial-state_part_in_r²SCAN_eV": -0.36, "final-state_part_in_r²SCAN_eV": -1.58}], "in_r²SCAN": {"bader_charge_without_and_with_the_hole_e": [2.6, 2.23], "species'_gain_of_bader_electrons_with_the_hole": 0.57, "correction_for_the_hole's_images_already_included_eV": 2.52}}, {"line": "Cl 2p3/2", "atom": "Cl2", "which_is": "Cl, bonded to 2 Zr of the surface", "atoms_like_it_with_itself": 1, "bond_lengths_ang": {"surface Zr": [2.58, 3.03]}, "height_over_the_clean_face's_outermost_heavy_atom_ang": 0.9, "binding_energy_eV": {"r²SCAN": 203.05, "HSE06": 203.08, "PBEsol": 203.13}, "shifts": [{"from": "free WCl6's Cl bonded to W", "eV": {"r²SCAN": -2.64, "HSE06": -2.65, "PBEsol": -2.56}, "initial-state_part_in_r²SCAN_eV": -1.88, "final-state_part_in_r²SCAN_eV": -0.76}], "in_r²SCAN": {"bader_charge_without_and_with_the_hole_e": [-0.71, 0.01], "species'_gain_of_bader_electrons_with_the_hole": 0.21, "correction_for_the_hole's_images_already_included_eV": 2.43}}, {"line": "Cl 2p3/2", "atom": "Cl3", "which_is": "Cl in Cl5W, bonded to W, and to Zr of the surface", "atoms_like_it_with_itself": 2, "bond_lengths_ang": {"W": [2.38], "surface Zr": [2.98]}, "height_over_the_clean_face's_outermost_heavy_atom_ang": 1.7, "doubt": "Its energy was slow to settle, probably as electrons drifted into a level that the hole pulls down. So every functional's value may include some or all of that transfer, and a measured line may be split, or lie higher. ", "binding_energy_eV": {"r²SCAN": 204.42, "HSE06": 204.52, "PBEsol": 204.4}, "shifts": [{"from": "free WCl6's Cl bonded to W", "eV": {"r²SCAN": -1.27, "HSE06": -1.21, "PBEsol": -1.28}, "initial-state_part_in_r²SCAN_eV": -0.31, "final-state_part_in_r²SCAN_eV": -0.96}], "in_r²SCAN": {"bader_charge_without_and_with_the_hole_e": [-0.52, 0.06], "species'_gain_of_bader_electrons_with_the_hole": 0.19, "range_of_the_like_atoms'_initial-state_shifts_from_this_one_eV": [0.0, 0.08], "correction_for_the_hole's_images_already_included_eV": 2.63}}, {"line": "Cl 2p3/2", "atom": "Cl4", "which_is": "Cl in Cl5W, bonded to W", "atoms_like_it_with_itself": 1, "bond_lengths_ang": {"W": [2.31]}, "height_over_the_clean_face's_outermost_heavy_atom_ang": 4.2, "doubt": "Its energy was slow to settle, probably as electrons drifted into a level that the hole pulls down. So every functional's value may include some or all of that transfer, and a measured line may be split, or lie higher. ", "binding_energy_eV": {"r²SCAN": 204.22, "HSE06": 204.39, "PBEsol": 204.22}, "shifts": [{"from": "free WCl6's Cl bonded to W", "eV": {"r²SCAN": -1.47, "HSE06": -1.34, "PBEsol": -1.47}, "initial-state_part_in_r²SCAN_eV": -0.45, "final-state_part_in_r²SCAN_eV": -1.02}], "in_r²SCAN": {"bader_charge_without_and_with_the_hole_e": [-0.46, 0.11], "species'_gain_of_bader_electrons_with_the_hole": 0.32, "correction_for_the_hole's_images_already_included_eV": 2.78}}, {"line": "Cl 2p3/2", "atom": "Cl5", "which_is": "Cl in Cl5W, bonded to W", "atoms_like_it_with_itself": 2, "bond_lengths_ang": {"W": [2.27]}, "height_over_the_clean_face's_outermost_heavy_atom_ang": 2.4, "doubt": "Its energy was slow to settle, probably as electrons drifted into a level that the hole pulls down. So every functional's value may include some or all of that transfer, and a measured line may be split, or lie higher. ", "binding_energy_eV": {"r²SCAN": 204.62, "HSE06": 204.78, "PBEsol": 204.58}, "shifts": [{"from": "free WCl6's Cl bonded to W", "eV": {"r²SCAN": -1.07, "HSE06": -0.96, "PBEsol": -1.11}, "initial-state_part_in_r²SCAN_eV": 0.03, "final-state_part_in_r²SCAN_eV": -1.1}], "in_r²SCAN": {"bader_charge_without_and_with_the_hole_e": [-0.41, 0.11], "species'_gain_of_bader_electrons_with_the_hole": 0.25, "range_of_the_like_atoms'_initial-state_shifts_from_this_one_eV": [0.0, 0.19], "correction_for_the_hole's_images_already_included_eV": 2.66}}, {"line": "Zr 3d5/2", "atom": "Zr6", "which_is": "surface Zr bonded to 6 O, and to Cl of the species", "atoms_like_it_with_itself": 4, "bond_lengths_ang": {"O": [2.08, 2.14, 2.16, 2.18, 2.2, 2.23], "species Cl": [2.58]}, "height_over_the_clean_face's_outermost_heavy_atom_ang": -1.3, "binding_energy_eV": {"r²SCAN": 186.74, "HSE06": 186.77, "PBEsol": 186.41}, "shifts": [{"from": "the substrate's own line", "eV": {"r²SCAN": 0.0, "HSE06": 0.01, "PBEsol": -0.02}, "initial-state_part_in_r²SCAN_eV": 0.02, "final-state_part_in_r²SCAN_eV": -0.02}], "in_r²SCAN": {"bader_charge_without_and_with_the_hole_e": [2.62, 2.65], "range_of_the_like_atoms'_initial-state_shifts_from_this_one_eV": [-0.17, 0.29], "correction_for_the_hole's_images_already_included_eV": 2.29}}, {"line": "O 1s", "atom": "O7", "which_is": "surface O bonded to 2 Zr, and to W of the species", "atoms_like_it_with_itself": 1, "bond_lengths_ang": {"Zr": [2.31, 2.46], "species W": [1.78]}, "height_over_the_clean_face's_outermost_heavy_atom_ang": 0.2, "doubt": "Its energy was slow to settle, probably as electrons drifted into a level that the hole pulls down. So every functional's value may include some or all of that transfer, and a measured line may be split, or lie higher. ", "binding_energy_eV": {"r²SCAN": 536.92, "HSE06": 537.05, "PBEsol": 536.96}, "shifts": [{"from": "the substrate's own line", "eV": {"r²SCAN": 1.77, "HSE06": 1.88, "PBEsol": 1.62}, "initial-state_part_in_r²SCAN_eV": 2.03, "final-state_part_in_r²SCAN_eV": -0.26}], "in_r²SCAN": {"bader_charge_without_and_with_the_hole_e": [-1.04, -0.71], "correction_for_the_hole's_images_already_included_eV": 2.6}}], "agreement_of_the_functionals": {"shifts_whose_sign_they_agree_on": 6, "shifts_whose_sign_they_disagree_on": 0, "other_shifts_within_0.1_eV_of_zero_in_one_or_more": 1, "their_mean_span": "0.14 eV, or 9% of the shifts' mean size"}, "clean_face's_top_atoms'_binding_energies_in_r²SCAN_eV": ["O bonded to 2 Zr, 0.0 Å deep: 534.21", "Zr bonded to 6 O, 1.4 Å deep: 186.75", "O bonded to 3 Zr, 0.4 Å deep: 534.88", "Zr bonded to 7 O, 1.4 Å deep: 186.50", "O bonded to 4 Zr, 2.1 Å deep: 535.05", "O bonded to 3 Zr, 0.9 Å deep: 534.73", "O bonded to 3 Zr, 2.5 Å deep: 534.99"], "structure": {"about": "In Å, with z along the outward normal. The atoms with lines are numbered, and the rest of the species and the slab's nearest atoms follow.", "cell_ang": [[11.97, 0.0, 0.0], [-4.981, 11.115, 0.0], [0.0, 0.0, 24.0]], "atoms": ["W1 0.00 0.00 0.00", "Cl2 2.20 4.94 -1.10", "Cl3 -1.49 -1.84 -0.29", "Cl4 -0.60 -0.02 2.23", "Cl5 1.49 1.67 0.43", "Zr6 1.67 3.69 -3.30", "O7 0.05 0.33 -1.75", "Cl 1.64 -1.57 0.15", "Cl -1.90 1.51 -0.19", "O -0.27 3.09 -2.84", "O 2.89 5.24 -4.13", "O 2.03 1.65 -3.92", "O 3.71 3.15 -2.75", "O 0.42 5.49 -3.49", "O 1.26 3.58 -5.49", "Zr 1.20 -0.35 -3.63", "Zr -1.73 1.55 -2.93", "O -0.10 -1.87 -3.20", "O -0.61 0.68 -4.39", "Zr -2.16 -2.45 -3.12", "O -3.33 -3.98 -2.50", "O -2.77 -0.36 -2.60", "Zr 4.69 5.18 -2.82", "O 2.92 -0.37 -2.48", "O -2.75 3.39 -2.51", "Zr 1.74 7.11 -3.40", "Zr 2.41 1.78 -6.03", "Zr -1.52 4.94 -3.19", "Zr 2.57 5.21 -6.26", "O 0.61 7.91 -1.98", "Zr 4.16 1.20 -3.17", "O 3.71 3.33 -6.19", "O -0.90 -4.23 -2.89"]}, "run_times": ["the ground state of a slab in VASP, in PBEsol and then r²SCAN and then HSE06, with its answer to a field (115 atoms): 5,395 s on 16 vCPUs (AMD EPYC).", "a core hole of a slab in VASP, in PBEsol and then r²SCAN and then HSE06, 7 runs (115 atoms): 1,984 to 3,176 s each on 16 vCPUs (AMD EPYC, Intel Xeon)."]}